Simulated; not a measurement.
{"formula": "Cd3ZnO4", "space_group": "Pmn2_1", "property": "band gap under pressure", "method": {"name": "r²SCAN, from cells of slightly less and more volume with the shape and atoms relaxed, at 0 K", "program": "dft", "known_error": "In our tests of r²SCAN on nine mostly stiff crystals without moments, the gap's dE/d ln V was on average 1.0 eV from the measured one and its dE/dP 7 meV per GPa, though a soft crystal's error per GPa can be many times that."}, "notes": ["The remaining notes are on the crystal's structure and ground state.", "The gap of an oxide of Zn, Cd, In or tetravalent Sn in r²SCAN is often half the real one."], "caution": "Some of these results are doubtful; see the notes after them.", "structure": {"cell": {"a": 7.052, "b": 6.117, "c": 5.57}, "sites": [["Cd", "2a", 0, 0.1581, 0], ["Cd", "4b", 0.2477, 0.3307, 0.498], ["Zn", "2a", 0, 0.8292, 0.4963], ["O", "2a", 0, 0.1361, 0.6028], ["O", "2a", 0, 0.8259, 0.1433], ["O", "4b", 0.233, 0.6771, 0.6003]], "relaxed_in": "r²SCAN", "starting_structure": "a calculated one from the Alexandria database"}, "values": {"gap_slope_with_pressure_meV_per_GPa": 0.8, "gap_slope_with_log_volume_eV": -0.1, "least_direct_gap_slope_with_log_volume_eV": -0.1, "hydrostatic_bulk_modulus_GPa": 116}, "ground_state": {"method": "r²SCAN", "program": "dft", "energy_above_hull_meV_per_atom": 62, "band_gap_eV": 0.27, "magnetic_order": "none"}, "notes_on_the_results": {"notes": ["With 1% less and more volume (steps of 0.01 in ln V), and the shape and atoms relaxed, the pressure changes by +1.18 and −1.13 GPa, which is a bulk modulus of 116 GPa. Each 1% of volume changes a by 0.27%, b by 0.24% and c by 0.49%.", "The r²SCAN gap changes by +1 meV when squeezed and by −1 meV when stretched, so dE/d ln V is −0.10 eV and dE/dP is 0.8 meV per GPa.", "The gap stays direct, so the least direct gap has nearly the same slope.", "A slope of under 1 eV in the volume is within the method's error, so even its sign is unsure."]}, "run_times": {"this_property": ["r²SCAN relaxation in a fixed cell, 8 runs (16 atoms, 160 k-points): from 12 s (1 step) to 28 s (4 steps) on 16 vCPUs (AMD EPYC), summing to 2.5 min.", "r²SCAN single point with band energies, 2 runs (16 atoms, 96 k-points, bands at 116 k-points): 14 to 19 s each on 16 vCPUs (AMD EPYC).", "Together these used 48 vCPU-minutes."]}}